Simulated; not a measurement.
{"formula": "Cr(SO4)2", "space_group": "C2/m", "property": "magnetic ground state among collinear orders", "method": {"name": "r²SCAN+U+rVV10 (U = 1 eV on Cr)", "program": "dft", "known_error": "On oxides and halides with a U in our tests, it told rightly whether a magnet has a net moment or is an antiferromagnet in 158 of 184, missed measured ordered moments by 0.3 μB on average, and gave an order to 10 of 11 that really have none. Its competing phases and elements may have used one too. Put on one zero, their energies agreed within 0.13 meV per atom in nine of ten, but about one magnetic run in fifty ended in another state."}, "notes": ["The moments are spins alone, and a site's is that within a sphere whose radius is about 0.4 of its atom's shortest bond.", "A label such as O1 counts that element's sites, in the structure's order.", "The polarisation is averaged over about 0.1 eV."], "caution": "Some of these results are doubtful; see the notes after them.", "values": {"magnetic_order": "ferromagnetic", "kind_of_order_is_decided_in_this_method": false, "net_moment_μB_per_formula_unit": 2.0, "magnetisation_T": 0.17, "site_moments_μB": {"Cr": 2.02, "O1": -0.05, "O2": -0.04, "O3": -0.06}, "spin_polarisation_at_fermi_level_percent": 100, "whole_band_gap_of_the_insulating_spin_eV": 3.73, "list_of_orders": [{"order": "parallel spins", "energy_meV_per_magnetic_atom": 0}, {"order": "spins opposed in none of the Cr–Cr pairs at 4.52 Å and half at 5.63 Å", "energy_meV_per_magnetic_atom": 3.0}, {"order": "spins opposed in none of the Cr–Cr pairs at 4.52 Å and all at 5.63 Å", "energy_meV_per_magnetic_atom": 5.8}, {"order": "spins opposed in all of the Cr–Cr pairs at 4.52 Å and none at 5.63 Å", "energy_meV_per_magnetic_atom": 29}]}, "structure": {"cell": {"a": 9.007, "b": 6.751, "c": 4.52, "beta": 98.8}, "sites": [["Cr", "2a", 0, 0, 0], ["S", "4i", 0.2009, 0, 0.6551], ["O", "4i", 0.1643, 0, 0.3218], ["O", "4i", 0.3586, 0, 0.7458], ["O", "8j", 0.1178, 0.171, 0.7761]], "relaxed_in": "r²SCAN+U+rVV10 (U = 1 eV on Cr)", "starting_structure": "a calculated one from the Alexandria database"}, "ground_state": {"method": "r²SCAN+U+rVV10", "program": "dft", "energy_above_hull_meV_per_atom": 120}, "notes_on_the_results": {"notes": ["By their coarse meshes of k-points, the list's energies can be several meV off.", "The crystal's relaxation moved far from the starting structure.", "The magnetic order is undecided, since the lowest states are too close to rank with confidence. The values are for one of them.", "This is the lowest state found from 16 collinear starts. The list's distances and energies, per Cr, are from rougher runs with fewer k-points, on the structure relaxed from parallel spins. The list leaves out further states, from +31 up.", "The electrons with a U may settle in several states, and this is the lowest that a search found in this cell.", "It is a half-metal, with its gap in the minority spin.", "The crystal comes out as a metal with its U, which suits insulators: a U favours moments, and an order of charges or orbitals that would open a gap can be missed."]}}